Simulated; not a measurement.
{"formula": "B", "space_group": "R-3m", "property": "large polarons", "method": {"name": "r²SCAN, by Fröhlich's model and Feynman's solution of it, from the band masses, the Born charges and the vibrations at Γ", "program": "dft", "known_error": "In our tests on six simple semiconductors and halides, the electrons' coupling lay within 20% of the value that follows from measurements in five (listed by Devreese, arXiv:cond-mat/0004497) and was half of it in CuCl (whose measured phonon we took from memory), and holes, edges of d or f bands and compounds of Pb, Bi or Po weren't tested."}, "notes": ["Masses are in electron masses, at the polar phonons' energy from each band edge, and α is the Fröhlich coupling. The model leaves out short-range forces, which can trap a carrier whatever its α.", "Here k is in the reciprocal vectors of the cell that is given.", "The remaining notes are on the crystal's structure and ground state.", "The gap in r²SCAN is typically 20 to 30% too narrow, by our tests."], "caution": "The crystal's structure or ground state is in some doubt; see the notes after the results.", "structure": {"cell": {"a": 4.899, "c": 12.514}, "sites": [["B", "18h", 0.1185, 0.8815, 0.3914], ["B", "18h", 0.1371, 0.8629, 0.1424]], "relaxed_in": "r²SCAN", "starting_structure": "a measured one from the Crystallography Open Database"}, "values": {"electron_frohlich_coupling": null, "electron_polaron_binding_meV": null, "electron_polaron_mass_m_e": null, "hole_frohlich_coupling": 0.012, "hole_polaron_binding_meV": 1.1, "hole_polaron_mass_m_e": 0.28, "mean_longitudinal_polar_phonon_meV": 95}, "ground_state": {"method": "r²SCAN", "program": "dft", "energy_above_hull_meV_per_atom": 0, "magnetic_order": "none"}, "notes_on_the_results": {"notes": ["ε∞ is 9.02 and ε₀ is 9.18, and 1/ε∞ − 1/ε₀, as a mean over directions, is 0.00185. The longitudinal polar modes that screen most lie at about 95 meV.", "Electrons, at a point near k = (0, 0.59, 0.41): the conductivity mass is 0.66, and α uses ⟨√m⟩² = 0.72. Summed over the polar modes, α is 0.02, and with a mean phonon of 95 meV the length √(ħ/2mω) is 7.5 Å. The polaron is bound by 1.7 meV, and its mass is 0.67. With the band's anisotropy, the coupling is taken to add to the polaron's mass as α = 0.02 would in a round band. By direction and band, the masses run from about 0.41 to 1.4 or more, so one mass stands for them only roughly. None of these numbers for the electrons counts as a value, since in r²SCAN another valley, or a flat stretch of the band, lies within 0.05 eV of their edge, and the model leaves that out.", "Holes, at the zone-boundary point k = (0, 0, 1.5): the conductivity mass is 0.28, and α uses ⟨√m⟩² = 0.34. Summed over the polar modes, α is 0.01, and with a mean phonon of 96 meV the length √(ħ/2mω) is 10.8 Å. The polaron is bound by 1.1 meV, and its mass is 0.28. With the band's anisotropy, the coupling is taken to add to the polaron's mass as α = 0.02 would in a round band. By direction and band, the masses run from about 0.20 to 1.8 or more, so one mass stands for them only roughly.", "The remaining notes are on the crystal's structure and ground state.", "Learned potentials relaxed some other structures of this formula and put them higher, and DFT didn't calculate them, so one may still be lower."]}, "run_times": {"this_property": ["r²SCAN DFPT Γ-point phonons, permittivity and Born charges with their ground state (12 atoms, 6×6×6 k-mesh, 6×6×6 k-mesh for the field's response in a reduced basis): 89 s on 16 vCPUs (Intel Xeon).", "r²SCAN single point with band energies, 6 runs (12 atoms, 5×5×5 k-mesh): from 2 s (bands at 1 k-point) to 5 s (bands at 197 k-points) on 4 vCPUs (Intel Xeon), summing to 17 s.", "Together these used 25 vCPU-minutes."]}}